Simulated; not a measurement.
{"defect": "interstitial O", "place": "4.3 Å into the amorphous HfO₂ from interface 2, amorphous La₂O₃ over amorphous HfO₂", "stack": "amorphous La₂O₃ on amorphous HfO₂", "series": ["interstitial O in a stack of amorphous La₂O₃ on amorphous HfO₂, by its depth at interface 1, amorphous La₂O₃ under amorphous HfO₂"], "model": "The clean cell has 210 atoms and is 11.0 × 11.0 Å in the plane. It repeats 13 Å of amorphous La₂O₃ and 12 Å of amorphous HfO₂, with no vacuum. The periodic stack has 13 Å of amorphous La₂O₃ and 12 Å of amorphous HfO₂, with two abrupt interfaces and no hydrogen. Both glasses were melted and quenched together, with walls to keep their cations from mixing, on the learned potential NEP89, and then annealed on the learned potential PET-MAD, while a restraint kept the layers from polarising along the normal. This one was chosen from 8 that r²SCAN relaxed, by their energies, gaps, built-in fields and odd coordinations. r²SCAN aged it by keeping whichever of 280 local disturbances lowered it, and relaxed its atoms and its period at a fixed area. It is one model of many possible local structures.", "method": "Plane-wave PAW DFT in our DFT code, with waves that fade out about a cutoff of 510 eV and end at 561, the one k-point (¼, ¼, ¼) and 0.01 eV of Gaussian smearing. The meta-GGA r²SCAN and the screened hybrid HSE06 each relaxed all the atoms, at a fixed lattice. The learned potential PET-MAD, which knows no charge, relaxed 76 starts near this site and proposed 31 forms. Rough neutral single points, and then the relaxed states' orbitals, suggested which charges could be stable with the Fermi level between about -0.7 and 5.0 eV on HSE06's scale below. No charge past ±4 was tried, nor past ±2 in a cell that differs from the clean one only by an O atom or an added H. r²SCAN relaxed the likeliest forms, and some that were built by rule, with the charge +1, 0, −1 or −2. In each charge that it held, it also relaxed any new form among the lowest two that another learned potential found from those forms and 32 or more distortions. That search had two rounds, whose starts and forms are counted together, repeats included. The second had more and other distortions, and handed up to twice as many forms to r²SCAN. HSE06 relaxed the lowest of them and further starts, with the charge +1, 0, −1 or −2. Each charge's lowest state was then solved again, in every functional, with a free spin and a search for lower electronic states. A charge counts only if it stays at the defect. Its periodic images are removed by this study's own solution of Komsa and Pasquarello's model, with a Gaussian charge and a fitted dipole between layers of calculated permittivity, lined up at the far atoms. As a check, HSE06 relaxed each state again in a cell of twice the area, without that search. A layer's band edges are calculated apart, in the same functional on a k-mesh, and lined up by the potential at its inner atoms. They are the bulk material's, and lack a thin layer's confinement, though a monolayer's are those of the lone sheet. A crystal's have r²SCAN's shift from spin–orbit coupling, which nothing else has, and a glass's lie in the tails of its bands. No energy has vibrations or temperature.", "known_errors": "Against 10 measured levels of dangling bonds at Si and SiC under SiO₂, HSE06 was 0.58 eV off on average (28% of the gap). That failed our check, as it did no better between like cases than predicting no change. On Si its +1/0 levels were on average 0.31 eV too low (28%), and its 0/−1 levels 0.13 eV too high (12%). On SiC those of a C adatom over a second-layer C, which may not be the measured centre, were 2.01 eV too high (62%). Against 46 measured levels of main-group defects in bulk crystals, placed in the middle of such stacks' channels, HSE06 gave a value for 43, and was 0.13 eV off on average (7% of the gap). That missed our marks, but beat predicting no change between like cases. Against 24 measured levels of transition metals placed likewise, HSE06 was 0.18 eV off on average (13% of the gap). That passed our check. Against 9 measured levels in insulators, which are less surely assigned, HSE06 gave a value for 7, and was 0.54 eV off on average (8% of the insulator's calculated gap), mostly too low. That missed our marks, but beat predicting no change between like cases. Against 36 measured valence offsets at insulators, HSE06 was 0.73 eV off on average (36% of their size), mostly too low. That missed our marks, but beat predicting no change between like cases. HSE06's isotropic hyperfine couplings were a median of 22% from 9 measured ones. That missed our marks, but beat predicting no change between like cases. A 4×4 k-mesh moved r²SCAN's formation energies of seven defects by up to 0.03 eV (about 1%) in a stack on Si that is 12 Å wide, and a Si vacancy's by 0.18 eV (about 5%) in one of 11 Å. The search for forms had one round unless the method says two, and it can miss a lower one, above all in a glass. After one round, a harder search put some charge over 0.1 eV lower in r²SCAN in 18 of 70 random defects, by 0.55 eV on average (19% of those formation energies) and up to 1.3. After two, a third round did so in 8 of 50 others, by 0.47 eV on average (23% of those formation energies) and up to 1.0. A state with fewer than two unpaired electrons had our DFT code's light search for lower electronic states, and its standard one lowered none of 180 such states. In 139 defects, VASP's r²SCAN levels on the same structures differed by 0.02 eV on average (0.8% of the first layer's HSE06 gap).", "notes": ["In HSE06 these atoms have left their sites in the clean stack, by up to 1.6 Å: in charge −2, O172. The energies and levels of such a charge include that rearrangement.", "In charge 0 and −2 the atoms ended in different forms in HSE06 and r²SCAN, so part of their difference is one of structure.", "In HSE06's charge 0 and −2 the added atom has displaced one of the stack's own, which leaves O172 as the interstitial. ", "In HSE06's charge −1 and −2 the atoms that have moved or rebonded reach nearly or right across the cell, so that form may need its own periodic images. ", "In charge −1 it lies 4.2 Å into the amorphous HfO₂ from interface 1, amorphous La₂O₃ under amorphous HfO₂.", "At a level outside the gap of amorphous La₂O₃, one of the two charges would in time give its carrier to those bands. It stays at the defect here, since this thin cell's gap is wider or its own atoms hold it."], "conventions": "Edges, levels and orbitals count from each functional's own valence edge of amorphous La₂O₃, where that layer comes nearest to the defect. A formation energy has the Fermi level there, and exchanges atoms with O₂ molecules. Atoms keep their numbers in the clean stack. The near atoms' places count from the defect's centre, with z across the layers. Each is at its periodic image nearest that, so a bond may cross the cell's edge. An IAO charge is an atom's charge in our DFT code's intrinsic atomic orbitals. A distortion includes any shift of whole layers against each other, which so small a cell can exaggerate.", "band_edges_eV": {"HSE06": {"amorphous La₂O₃": {"valence": 0.0, "conduction": 4.72}, "amorphous HfO₂": {"valence": -0.68, "conduction": 4.88}}, "HISS": {"amorphous La₂O₃": {"valence": 0.0, "conduction": 5.35}, "amorphous HfO₂": {"valence": -0.83, "conduction": 5.52}}, "TASK": {"amorphous La₂O₃": {"valence": 0.0, "conduction": 4.85}, "amorphous HfO₂": {"valence": -0.68, "conduction": 4.64}}, "r²SCAN": {"amorphous La₂O₃": {"valence": 0.0, "conduction": 3.73}, "amorphous HfO₂": {"valence": -0.55, "conduction": 3.89}}}, "lowest held charges as the Fermi level rises through the gap of amorphous La₂O₃": {"HSE06": ["0", "−2"], "HISS": ["0", "−2"], "TASK": ["0", "−2"], "r²SCAN": ["0", "−2"]}, "charge_transition_levels": [{"charges": "0/−1", "eV": {"HSE06": 2.09, "HISS": 2.64, "TASK": 1.32, "r²SCAN": 1.23}, "against amorphous La₂O₃": {"in the gap": ["HSE06", "HISS", "TASK", "r²SCAN"]}, "in_HSE06": {"both_charges_can_be_the_lowest": false, "mass_weighted_distortion_angstrom_root_u": 27.8, "note": "The two charges differ in their bonds, so the distortion and any relaxation energy include that rebonding, which may have a barrier.", "from the edges of amorphous La₂O₃, eV": {"over_valence": 2.09, "under_conduction": 2.63}, "from the edges of amorphous HfO₂, eV": {"over_valence": 2.77, "under_conduction": 2.79}}}, {"charges": "0/−2", "eV": {"HSE06": 0.98, "HISS": 1.37, "TASK": 0.28, "r²SCAN": 0.23}, "against amorphous La₂O₃": {"in the gap": ["HSE06", "HISS", "TASK", "r²SCAN"]}, "in_HSE06": {"both_charges_can_be_the_lowest": true, "mass_weighted_distortion_angstrom_root_u": 19.7, "note": "The two charges differ in their bonds, so the distortion and any relaxation energy include that rebonding, which may have a barrier.", "from the edges of amorphous La₂O₃, eV": {"over_valence": 0.98, "under_conduction": 3.74}, "from the edges of amorphous HfO₂, eV": {"over_valence": 1.66, "under_conduction": 3.9}}}, {"charges": "−1/−2", "eV": {"HSE06": -0.13, "HISS": 0.1, "TASK": -0.76, "r²SCAN": -0.77}, "against amorphous La₂O₃": {"under the valence edge": ["HSE06", "TASK", "r²SCAN"], "in the gap": ["HISS"]}, "in_HSE06": {"both_charges_can_be_the_lowest": false, "mass_weighted_distortion_angstrom_root_u": 37.0, "note": "The two charges differ in their bonds, so the distortion and any relaxation energy include that rebonding, which may have a barrier.", "from the edges of amorphous La₂O₃, eV": {"over_valence": -0.13, "under_conduction": 4.85}, "from the edges of amorphous HfO₂, eV": {"over_valence": 0.55, "under_conduction": 5.01}, "at the fixed atoms of charge −1": {"vertical_level_eV": 3.17, "relaxation_energy_eV": 3.3}}}], "U = E(q+1) + E(q−1) − 2E(q), in eV, by q": {"−1": {"HSE06": -2.22, "HISS": -2.54, "TASK": -2.09, "r²SCAN": -2.0}}, "charge_states": [{"charge": "0", "formation_energy_eV": {"HSE06": 1.08, "HISS": 1.0, "r²SCAN": 0.93}, "in_HSE06": {"net_spin_moment_mu_B": 0, "atoms": [{"atom": "O211", "bonds_angstrom": {"Hf93": 2.034, "Hf106": 2.107, "Hf99": 2.209}, "bond_angles_degrees": [104.8, 105.7, 135.8], "iao_charge": -0.78}, {"atom": "La13", "bonds_angstrom": {"O204": 2.282, "O37": 2.387, "O69": 2.441, "O76": 2.458, "O38": 2.507, "O44": 2.754}, "iao_charge": 1.07, "iao_charge_in_the_clean_stack": 1.11}, {"atom": "O41", "bonds_angstrom": {"La25": 2.385, "La6": 2.496, "La31": 2.533, "La27": 2.629}, "bond_angles_degrees": [87.0, 100.0, 100.0, 106.3, 112.1, 147.9], "iao_charge": -0.77, "iao_charge_in_the_clean_stack": -0.76}, {"atom": "La14", "bonds_angstrom": {"O181": 2.289, "O57": 2.362, "O79": 2.371, "O76": 2.419, "O197": 2.449}, "iao_charge": 1.1, "iao_charge_in_the_clean_stack": 1.14}, {"atom": "O47", "bonds_angstrom": {"La2": 2.308, "La21": 2.35, "La26": 2.653, "La4": 2.663}, "bond_angles_degrees": [91.4, 93.5, 94.6, 100.4, 119.0, 143.8], "iao_charge": -0.74, "iao_charge_in_the_clean_stack": -0.78}, {"atom": "La18", "bonds_angstrom": {"O51": 2.327, "O44": 2.378, "O181": 2.398, "O66": 2.423, "O56": 2.64, "O38": 2.945}, "iao_charge": 1.11, "iao_charge_in_the_clean_stack": 1.14}, {"atom": "O37", "bonds_angstrom": {"La3": 2.265, "La4": 2.334, "La13": 2.387}, "bond_angles_degrees": [102.8, 104.4, 106.6], "iao_charge": -0.7, "iao_charge_in_the_clean_stack": -0.7}, {"atom": "Hf93", "bonds_angstrom": {"O133": 2.012, "O165": 2.026, "O211": 2.034, "O205": 2.053, "O152": 2.068, "O196": 2.414}, "iao_charge": 1.51, "iao_charge_in_the_clean_stack": 1.5}], "new_bonds_angstrom": {"La26–O47": 2.65, "La27–O41": 2.63, "Hf93–O211": 2.03, "Hf96–O172": 2.3, "Hf99–O211": 2.21, "Hf106–O211": 2.11, "Hf109–O183": 2.27, "Hf115–O183": 2.14, "O172–O183": 1.46}, "broken_bonds_angstrom": {"La13–O41": 3.96, "La14–O47": 4.14, "La18–O37": 3.45, "Hf93–O183": 4.33, "Hf106–O172": 4.38, "Hf106–O183": 2.96}, "largest_move_of_a_host_atom_angstrom": {"within 5 Å": 2.72, "beyond": 0.95}, "included_correction_for_periodic_images_eV": 0.0, "near_atoms_angstrom": {"O211": [0.0, 0.0, 0.0], "Hf93": [-0.97, 1.75, -0.37], "Hf106": [1.18, -0.38, -1.71], "Hf99": [0.33, -0.01, 2.18], "O133": [-1.1, 1.53, 1.62], "O183": [2.11, -0.94, 1.04], "O162": [0.75, -2.36, -0.82], "O152": [-0.02, 1.46, -2.19], "O179": [-0.62, -1.07, -2.6], "O55": [2.6, 0.99, -1.04], "O176": [1.82, 1.48, 2.04], "O205": [0.62, 3.04, -0.21], "Hf102": [-1.26, -2.57, -1.21], "O165": [-2.61, 1.09, -1.35], "O171": [-1.89, -2.48, 0.72], "O203": [0.29, -2.14, 2.46], "O148": [-3.52, -0.11, 0.91], "O196": [-2.21, 3.72, -1.01], "La26": [-2.03, 0.04, -7.11], "La27": [4.04, 3.04, 7.03], "La21": [-0.36, 2.98, -8.57], "O47": [-1.59, 1.18, -9.46], "La3": [-4.06, 4.62, -8.15], "O197": [0.05, 1.74, 10.09], "O57": [-1.65, 4.07, 9.6], "O56": [-2.11, -4.79, -9.17], "La31": [2.53, 2.43, 10.19], "La4": [-4.2, 1.48, -9.88], "La2": [-1.43, -0.69, -10.81], "La6": [-4.04, 4.2, 9.39], "O41": [4.48, 3.88, 9.48], "O37": [-3.63, 3.72, -10.18], "La25": [3.78, -4.86, 9.8], "O66": [-1.41, -3.35, 11.16], "O51": [-2.99, -2.4, -11.11], "O69": [4.66, 2.63, -10.59], "La14": [-1.53, 2.84, 11.61], "O79": [-2.21, 0.62, 12.09], "O38": [-4.95, -4.27, -10.47], "O76": [-3.9, 3.29, 11.62], "La18": [-2.33, -4.53, -11.79], "O44": [-4.15, -4.56, 11.55], "O181": [-0.72, 4.84, 12.37], "O204": [3.69, -5.36, -11.73], "La13": [-5.31, 4.56, -11.67]}}, "change of HSE06's formation energy in a cell of twice the area, eV": 0.04, "higher_forms_without_the_electronic_search": {"HSE06": [{"eV_higher": 0.06, "net_spin_moment_mu_B": 0, "new_bonds_angstrom": {"La26–O47": 2.67, "La27–O41": 2.65, "Hf93–O211": 2.04, "Hf96–O172": 2.22, "Hf99–O211": 2.18, "Hf104–O183": 2.36, "Hf106–O211": 2.11, "Hf115–O183": 2.12, "Hf115–O192": 2.41, "Hf117–O142": 2.62, "Hf117–O160": 2.3, "O172–O183": 1.45}, "broken_bonds_angstrom": {"La13–O41": 3.97, "La14–O47": 4.09, "La18–O37": 3.42, "Hf93–O183": 4.76, "Hf99–O172": 3.07, "Hf99–O183": 3.21, "Hf106–O172": 4.13, "Hf117–O195": 2.84, "Hf124–O165": 3.05}}], "r²SCAN": [{"eV_higher": 0.04, "net_spin_moment_mu_B": 0, "new_bonds_angstrom": {"Hf93–O211": 2.04, "Hf96–O172": 2.22, "Hf99–O211": 2.19, "Hf104–O183": 2.36, "Hf106–O211": 2.11, "Hf108–O195": 2.74, "Hf109–O183": 2.37, "Hf115–O183": 2.12, "Hf115–O192": 2.42, "Hf117–O142": 2.58, "Hf117–O160": 2.29, "O172–O183": 1.49}, "broken_bonds_angstrom": {"Hf93–O183": 4.75, "Hf99–O172": 3.06, "Hf99–O183": 3.21, "Hf106–O172": 4.14, "Hf117–O195": 2.89, "Hf124–O165": 3.03}}, {"eV_higher": 0.09, "net_spin_moment_mu_B": 0, "new_bonds_angstrom": {"Hf93–O211": 2.07, "Hf99–O211": 2.16, "Hf104–O183": 2.34, "Hf106–O211": 2.09, "Hf115–O183": 2.15, "O172–O183": 1.48}, "broken_bonds_angstrom": {"Hf93–O183": 4.56, "Hf99–O183": 3.23, "Hf106–O172": 3.54}}, {"eV_higher": 0.2, "net_spin_moment_mu_B": 0, "new_bonds_angstrom": {"La26–O64": 2.7, "La35–O80": 2.83, "Hf102–O211": 2.06, "Hf103–O211": 2.16, "Hf107–O211": 2.47, "Hf108–O194": 2.35, "Hf128–O206": 2.49, "O140–O211": 1.48}, "broken_bonds_angstrom": {"La28–O64": 3.78, "Hf92–O194": 3.63, "Hf103–O140": 2.91}}, {"eV_higher": 0.28, "net_spin_moment_mu_B": 0, "new_bonds_angstrom": {"Hf100–O211": 2.12, "Hf101–O211": 2.19, "O148–O211": 1.49}}, {"eV_higher": 0.75, "net_spin_moment_mu_B": 0, "new_bonds_angstrom": {"Hf99–O211": 2.4, "Hf102–O211": 2.15, "O171–O211": 1.51}, "broken_bonds_angstrom": {"Hf106–O172": 3.01}}]}}, {"charge": "−1", "formation_energy_eV": {"HSE06": 3.17, "HISS": 3.64, "r²SCAN": 2.17}, "in_HSE06": {"net_spin_moment_mu_B": 1, "atoms": [{"atom": "O211", "bonds_angstrom": {"Hf102": 2.015, "Hf103": 2.128, "Hf107": 2.29}, "bond_angles_degrees": [98.7, 111.4, 135.4], "iao_charge": -0.58}, {"atom": "O140", "bonds_angstrom": {"Hf102": 2.027, "Hf119": 2.11, "Hf128": 2.481}, "bond_angles_degrees": [91.9, 102.2, 164.7], "iao_charge": -0.59, "iao_charge_in_the_clean_stack": -0.76}, {"atom": "La28", "bonds_angstrom": {"O49": 2.378, "O71": 2.433, "O166": 2.456, "O69": 2.515, "O87": 2.517, "O43": 2.621}, "iao_charge": 1.18, "iao_charge_in_the_clean_stack": 1.21}, {"atom": "O64", "bonds_angstrom": {"La21": 2.205, "La17": 2.341, "La35": 2.481, "La26": 2.753}, "bond_angles_degrees": [93.8, 94.2, 95.1, 96.5, 117.6, 145.4], "iao_charge": -0.67, "iao_charge_in_the_clean_stack": -0.69}, {"atom": "Hf92", "bonds_angstrom": {"O62": 1.925, "O200": 1.987, "O135": 2.1, "O179": 2.141, "O42": 2.188, "O134": 2.442}, "iao_charge": 1.48, "iao_charge_in_the_clean_stack": 1.51}, {"atom": "O194", "bonds_angstrom": {"Hf114": 2.059, "Hf106": 2.164, "Hf108": 2.339, "La35": 2.433}, "bond_angles_degrees": [97.7, 99.6, 101.6, 104.2, 112.0, 135.3], "iao_charge": -0.76, "iao_charge_in_the_clean_stack": -0.76}, {"atom": "Hf103", "bonds_angstrom": {"O163": 2.094, "O211": 2.128, "O174": 2.132, "O147": 2.147, "O148": 2.171, "O165": 2.239, "O210": 2.391, "O198": 2.422}, "iao_charge": 1.57, "iao_charge_in_the_clean_stack": 1.58}, {"atom": "Hf108", "bonds_angstrom": {"O206": 1.982, "O55": 2.055, "O163": 2.062, "O169": 2.127, "O149": 2.142, "O194": 2.339}, "iao_charge": 1.53, "iao_charge_in_the_clean_stack": 1.51}], "new_bonds_angstrom": {"La26–O64": 2.75, "La35–O80": 2.76, "Hf102–O211": 2.01, "Hf103–O211": 2.13, "Hf107–O211": 2.29, "Hf108–O194": 2.34, "Hf128–O140": 2.48, "Hf128–O206": 2.52}, "broken_bonds_angstrom": {"La28–O64": 3.75, "Hf92–O194": 3.69, "Hf103–O140": 3.02, "Hf108–O208": 2.86, "Hf130–O152": 3.0}, "largest_move_of_a_host_atom_angstrom": {"within 5 Å": 0.98, "beyond": 0.74}, "hirshfeld_spins": {"O140": 0.46, "O211": 0.43}, "hyperfine_couplings_MHz": [{"atom": "O140", "isotope": "O-17", "isotropic": -62.7, "principal_values": [-231.9, 21.2, 22.5]}, {"atom": "O211", "isotope": "O-17", "isotropic": -48.6, "principal_values": [-207.4, 30.6, 31.0]}, {"atom": "O137", "isotope": "O-17", "isotropic": -16.4, "principal_values": [-35.9, -6.8, -6.6]}, {"atom": "O165", "isotope": "O-17", "isotropic": -6.8, "principal_values": [-12.5, -3.9, -3.8]}], "localised_orbitals": [{"eV": 2.9, "spin": "down", "filling": 0.0, "share_on_the_near_atoms": 0.87, "largest_shares": {"O140": 0.41, "O211": 0.38}}], "included_correction_for_periodic_images_eV": 0.05, "near_atoms_angstrom": {"O183": [-0.1, 0.14, 0.02], "Hf106": [1.23, -0.29, -1.51], "Hf99": [0.38, 0.12, 2.09], "Hf93": [-1.04, 1.95, -0.41], "O152": [-0.2, 1.36, -2.15], "O133": [-1.06, 1.7, 1.61], "O162": [0.7, -2.34, -0.82], "O211": [-2.29, -0.75, -1.27], "O179": [-0.3, -1.1, -2.82], "Hf102": [-1.3, -2.5, -1.22], "O55": [2.66, 1.18, -1.04], "O171": [-1.82, -2.48, 0.75], "O176": [1.9, 1.52, 2.07], "O205": [0.62, 3.17, -0.27], "O203": [0.46, -1.96, 2.55], "O165": [-2.89, 1.57, -1.23], "O148": [-3.52, -0.01, 1.0], "Hf107": [-1.81, 0.43, -3.18], "O194": [2.08, 0.3, -3.41], "O140": [-2.81, -2.27, -2.55], "Hf103": [-4.31, -0.14, -1.02], "O174": [4.78, -0.43, -0.1], "O134": [-0.42, -3.86, -2.93], "O147": [-3.83, 0.18, -3.09], "Hf108": [3.88, 1.59, -2.64], "O198": [-4.43, -2.37, -0.09], "Hf92": [-0.35, -2.16, -4.68], "O169": [2.44, 2.86, -3.56], "O42": [1.69, -2.79, -4.2], "O135": [-2.18, -1.13, -4.74], "Hf114": [3.18, -1.22, -4.27], "La35": [1.29, 1.49, -5.37], "O163": [-5.42, 1.58, -1.48], "O62": [0.29, -0.81, -5.88], "Hf119": [-4.16, -3.78, -1.96], "O206": [4.65, 0.22, -3.85], "O210": [-5.34, -1.88, -2.3], "Hf128": [-4.42, -1.37, -4.21], "O149": [5.16, 3.1, -3.44], "O200": [-0.55, -3.56, -6.08], "La26": [-1.92, -0.02, -6.92], "O87": [3.77, 2.81, -5.9], "O64": [0.44, 1.19, -7.68], "La17": [1.55, -0.85, -8.0], "La21": [-0.48, 2.93, -8.67], "O43": [3.25, 0.62, -8.91], "La28": [3.54, 3.17, -8.38], "O166": [-5.26, 2.17, -7.93], "O71": [1.45, 4.02, -9.3], "O49": [4.62, 5.29, -8.32], "O69": [4.62, 2.71, -10.61]}}, "higher_forms_without_the_electronic_search": {"HSE06": [{"eV_higher": 0.09, "net_spin_moment_mu_B": 1, "new_bonds_angstrom": {"La26–O64": 2.74, "La35–O80": 2.81, "Hf93–O211": 2.12, "Hf102–O211": 2.15, "Hf106–O211": 2.37, "Hf107–O140": 2.79, "Hf108–O194": 2.35, "Hf128–O206": 2.39}, "broken_bonds_angstrom": {"La28–O64": 3.78, "Hf92–O194": 3.7, "Hf106–O172": 3.43, "Hf108–O208": 2.99}}], "r²SCAN": [{"eV_higher": 0.06, "net_spin_moment_mu_B": 1, "new_bonds_angstrom": {"La26–O64": 2.73, "La35–O80": 2.78, "Hf93–O211": 2.11, "Hf102–O211": 2.15, "Hf106–O211": 2.37, "Hf107–O140": 2.75, "Hf107–O211": 2.78, "Hf108–O194": 2.34, "Hf128–O206": 2.41}, "broken_bonds_angstrom": {"La28–O64": 3.76, "Hf92–O194": 3.71, "Hf106–O172": 3.45, "Hf108–O208": 3.01}}, {"eV_higher": 0.11, "net_spin_moment_mu_B": 1, "new_bonds_angstrom": {"Hf99–O211": 2.18, "Hf100–O211": 2.07, "Hf101–O211": 2.27, "Hf112–O201": 2.17}, "broken_bonds_angstrom": {"Hf99–O201": 3.08}}, {"eV_higher": 0.22, "net_spin_moment_mu_B": 1, "new_bonds_angstrom": {"La26–O64": 2.84, "La35–O80": 2.98, "Hf93–O211": 2.12, "Hf102–O211": 2.15, "Hf103–O211": 2.27, "Hf107–O211": 2.25, "Hf108–O194": 2.29, "Hf123–O165": 2.71, "Hf128–O206": 2.42}, "broken_bonds_angstrom": {"La28–O64": 3.62, "Hf92–O194": 3.68, "Hf102–O134": 2.89, "Hf103–O210": 3.08, "Hf107–O165": 3.32, "Hf108–O208": 3.04, "Hf123–O189": 2.87}}, {"eV_higher": 0.36, "net_spin_moment_mu_B": 1, "new_bonds_angstrom": {"La26–O64": 2.67, "La35–O80": 2.77, "Hf99–O211": 2.18, "Hf100–O211": 2.1, "Hf101–O211": 2.17, "Hf107–O140": 2.42, "Hf108–O194": 2.38, "Hf128–O206": 2.53}, "broken_bonds_angstrom": {"La28–O64": 3.84, "Hf92–O194": 3.65, "Hf119–O140": 2.87}}, {"eV_higher": 0.45, "net_spin_moment_mu_B": 1, "new_bonds_angstrom": {"Hf99–O211": 2.14, "Hf102–O211": 2.11}}]}}, {"charge": "−2", "formation_energy_eV": {"HSE06": 3.04, "HISS": 3.74, "r²SCAN": 1.4}, "in_HSE06": {"net_spin_moment_mu_B": 0, "atoms": [{"atom": "O211", "bonds_angstrom": {"Hf93": 2.002, "Hf106": 2.149, "Hf99": 2.228}, "bond_angles_degrees": [103.7, 104.2, 143.2], "iao_charge": -0.78}, {"atom": "La3", "bonds_angstrom": {"O37": 2.273, "O49": 2.304, "O156": 2.447, "O67": 2.456, "O166": 2.552, "O81": 3.078}, "iao_charge": 1.07, "iao_charge_in_the_clean_stack": 1.1}, {"atom": "O38", "bonds_angstrom": {"La29": 2.359, "La23": 2.431, "La13": 2.51, "La10": 2.539, "La18": 3.03}, "iao_charge": -0.69, "iao_charge_in_the_clean_stack": -0.69}, {"atom": "O56", "bonds_angstrom": {"La15": 2.316, "La29": 2.371, "La18": 2.492}, "bond_angles_degrees": [94.1, 110.4, 112.9], "iao_charge": -0.77, "iao_charge_in_the_clean_stack": -0.76}, {"atom": "La13", "bonds_angstrom": {"O204": 2.275, "O37": 2.381, "O69": 2.438, "O76": 2.474, "O38": 2.51, "O44": 2.765}, "iao_charge": 1.07, "iao_charge_in_the_clean_stack": 1.11}, {"atom": "O41", "bonds_angstrom": {"La25": 2.371, "La6": 2.486, "La31": 2.508, "La27": 2.746}, "bond_angles_degrees": [86.2, 98.3, 101.7, 107.9, 110.5, 146.3], "iao_charge": -0.78, "iao_charge_in_the_clean_stack": -0.76}, {"atom": "La14", "bonds_angstrom": {"O181": 2.291, "O57": 2.362, "O79": 2.367, "O76": 2.423, "O197": 2.437}, "iao_charge": 1.09, "iao_charge_in_the_clean_stack": 1.14}, {"atom": "O47", "bonds_angstrom": {"La2": 2.303, "La21": 2.348, "La4": 2.589, "La26": 2.824}, "bond_angles_degrees": [90.2, 90.9, 94.8, 97.0, 121.0, 143.4], "iao_charge": -0.75, "iao_charge_in_the_clean_stack": -0.78}], "new_bonds_angstrom": {"La3–O81": 3.08, "La12–O180": 2.84, "La26–O47": 2.82, "La27–O41": 2.75, "La32–O147": 2.94, "Hf93–O211": 2.0, "Hf96–O172": 2.18, "Hf99–O211": 2.23, "Hf104–O183": 2.13, "Hf106–O211": 2.15, "Hf108–O195": 2.37, "Hf109–O183": 2.16, "Hf111–O203": 2.56, "Hf114–O210": 2.7, "Hf115–O183": 2.11, "Hf117–O160": 2.23}, "broken_bonds_angstrom": {"La3–O38": 3.45, "La3–O56": 3.2, "La13–O41": 3.99, "La14–O47": 4.01, "La18–O37": 3.54, "O42–Hf114": 2.86, "Hf93–O183": 4.42, "Hf99–O183": 3.54, "Hf106–O172": 4.16, "Hf117–O195": 3.15, "Hf124–O165": 3.17}, "largest_move_of_a_host_atom_angstrom": {"within 5 Å": 3.07, "beyond": 0.83}, "included_correction_for_periodic_images_eV": 0.12, "near_atoms_angstrom": {"O211": [0.2, -0.1, 0.15], "Hf93": [-0.79, 1.59, -0.26], "Hf106": [1.33, -0.49, -1.63], "Hf99": [0.32, -0.11, 2.37], "O133": [-1.09, 1.46, 1.71], "O152": [0.08, 1.49, -2.15], "O162": [0.73, -2.49, -0.92], "O165": [-2.35, 0.84, -1.24], "O179": [-0.52, -1.06, -2.59], "O183": [2.59, -1.24, -0.09], "O55": [2.56, 1.06, -1.03], "O176": [1.78, 1.36, 2.09], "O205": [0.63, 3.05, -0.12], "Hf102": [-1.27, -2.58, -1.24], "O171": [-1.95, -2.43, 0.67], "O203": [0.14, -2.2, 2.46], "O148": [-3.53, -0.09, 0.96], "La26": [-1.96, 0.07, -7.02], "O81": [-2.26, 2.35, -6.99], "O156": [-3.79, 3.97, -5.67], "La27": [4.04, 3.03, 6.94], "O67": [-4.13, -4.41, -6.73], "La21": [-0.36, 3.02, -8.53], "La15": [0.06, -3.81, -8.58], "O166": [-5.22, 2.17, -7.76], "O47": [-1.6, 1.3, -9.54], "La29": [-3.69, -3.02, -8.86], "La3": [-4.21, 4.5, -8.02], "O197": [0.04, 1.77, 10.09], "O57": [-1.66, 4.09, 9.61], "O56": [-1.98, -4.6, -9.31], "O49": [4.6, 5.18, -8.21], "La31": [2.56, 2.46, 10.17], "La4": [-4.17, 1.52, -9.84], "La2": [-1.42, -0.63, -10.77], "La6": [-4.06, 4.21, 9.38], "La10": [3.62, -3.99, -9.72], "O41": [4.47, 3.94, 9.5], "O37": [-3.65, 3.78, -10.1], "La25": [3.75, -4.81, 9.71], "O69": [4.7, 2.67, -10.58], "La14": [-1.5, 2.87, 11.63], "O79": [-2.18, 0.64, 12.07], "O38": [-4.97, -4.19, -10.47], "O76": [-3.88, 3.32, 11.64], "La18": [-2.25, -4.44, -11.79], "O44": [-4.11, -4.49, 11.58], "O181": [-0.68, 4.88, 12.36], "O204": [3.71, -5.34, -11.67], "La23": [-5.35, -2.39, -12.06], "La13": [-5.27, 4.61, -11.64]}}, "higher_forms_without_the_electronic_search": {"r²SCAN": [{"eV_higher": 0.81, "net_spin_moment_mu_B": 0, "new_bonds_angstrom": {"Hf93–O211": 2.12, "Hf102–O211": 2.14, "Hf103–O211": 2.21, "Hf104–O172": 2.43, "Hf107–O211": 2.22, "Hf108–O194": 2.23, "Hf114–O210": 2.53, "Hf123–O165": 2.56, "Hf126–O208": 2.26, "Hf128–O206": 2.32}, "broken_bonds_angstrom": {"Hf92–O194": 3.68, "Hf93–O196": 2.85, "Hf99–O172": 3.19, "Hf103–O198": 3.03, "Hf103–O210": 3.33, "Hf107–O165": 3.32, "Hf108–O208": 3.61, "Hf123–O189": 3.01}}, {"eV_higher": 1.01, "net_spin_moment_mu_B": 0, "new_bonds_angstrom": {"Hf93–O211": 2.17, "Hf102–O211": 2.14, "Hf103–O211": 2.22, "Hf107–O211": 2.21, "Hf108–O194": 2.24, "Hf114–O210": 2.55, "Hf123–O165": 2.79, "Hf126–O208": 2.26, "Hf128–O206": 2.36}, "broken_bonds_angstrom": {"Hf92–O194": 3.68, "Hf103–O198": 2.89, "Hf103–O210": 3.3, "Hf107–O165": 3.19, "Hf108–O208": 3.67}}, {"eV_higher": 1.34, "net_spin_moment_mu_B": 0, "new_bonds_angstrom": {"Hf93–O211": 2.09, "Hf102–O183": 2.52, "Hf102–O211": 2.16, "Hf103–O211": 2.1, "Hf107–O211": 2.15, "Hf114–O210": 2.45, "Hf123–O165": 2.33}, "broken_bonds_angstrom": {"Hf102–O134": 3.14, "Hf103–O198": 3.09, "Hf103–O210": 3.24, "Hf107–O165": 3.44, "Hf123–O189": 3.03}}, {"eV_higher": 1.37, "net_spin_moment_mu_B": 0, "new_bonds_angstrom": {"La26–O64": 2.79, "La35–O80": 2.7, "Hf93–O211": 2.09, "Hf102–O211": 2.12, "Hf106–O211": 2.27, "Hf107–O140": 2.58, "Hf107–O211": 2.2, "Hf108–O194": 2.26, "Hf128–O206": 2.36}, "broken_bonds_angstrom": {"La28–O64": 3.73, "Hf92–O194": 3.8, "Hf106–O172": 3.55, "Hf107–O151": 2.88, "Hf108–O208": 3.1}}, {"eV_higher": 1.69, "net_spin_moment_mu_B": 0, "new_bonds_angstrom": {"Hf99–O211": 2.02, "Hf100–O211": 2.01, "Hf101–O211": 2.24, "Hf112–O201": 2.09}, "broken_bonds_angstrom": {"Hf99–O201": 3.49}}]}}], "to_add_to_HSE06's_formation_energies_eV": {"with O from amorphous HfO₂ that is in equilibrium with the element Hf": 5.2}, "charges_tried_and_not_held": {"HSE06": {"+1": "the charge or a change of bonds went elsewhere in the stack"}, "r²SCAN": {"+1": "a hole lay in the stack's own filled states, wholly or in part"}}, "agreement_of_the_functionals": {"formation_energies_of_one_sign": "3 of 3"}, "run_times": ["r²SCAN relaxation in our DFT code, 2 runs (210 to 211 atoms): 86 to 679 s each on 16 vCPUs (AMD EPYC, AMD EPYC 9755).", "search of the defect's forms with the learned potential PET-MAD, 2 runs (211 atoms): 336 to 391 s each on 16 vCPUs (AMD EPYC).", "r²SCAN single point with a search for lower states in our DFT code (210 atoms): 409 s on 16 vCPUs (AMD EPYC).", "r²SCAN rough single points on the proposed forms in our DFT code, 8 runs (211 atoms): 178 to 381 s each on 16 vCPUs (AMD EPYC 9755, Intel Xeon 6975P-C).", "r²SCAN relaxation in our DFT code, 23 runs (210 to 211 atoms): 12 to 40 s each on one H100.", "relaxations with a learned potential, and not DFT, 5 runs (211 atoms): 10 to 18 s each on one shared H100.", "r²SCAN single point with a search for lower states in our DFT code, 4 runs (211 atoms): 16 to 17 s each on one H100.", "HSE06 relaxation in our DFT code, 2 runs (210 to 420 atoms): 26 to 34 s each on one H200.", "HSE06 single point with a search for lower states in our DFT code (210 atoms): 53 s on one H200.", "HSE06 relaxation in our DFT code, 10 runs (211 to 421 atoms): 28 to 190 s each on one H100.", "HSE06 single point with a search for lower states in our DFT code, 4 runs (211 atoms): 51 to 62 s each on one H100.", "HISS single point with a search for lower states in our DFT code, 3 runs (211 atoms): 64 to 71 s each on one H100.", "HISS single point with a search for lower states in our DFT code (210 atoms): 81 s on one H200.", "TASK single point with a search for lower states in our DFT code, 3 runs (211 atoms): 16 to 18 s each on one H100.", "TASK single point with a search for lower states in our DFT code (210 atoms): 364 s on 16 vCPUs (AMD EPYC)."]}